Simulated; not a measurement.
{"formula": "Li2SiSeS2", "space_group": "Cmc2_1", "property": "relaxed structure and formation energy", "method": {"name": "r²SCAN", "program": "dft", "known_error": "On compounds other than oxides and halides in our tests, it missed measured formation enthalpies by 0.06 eV per atom and volumes by 1.6% on average. Its competing phases and elements may have used any of our builds. Put on one zero, their energies agreed within 0.13 meV per atom in nine of ten, but about one magnetic run in fifty ended in another state."}, "notes": ["A learned potential took the relaxation's first steps, and DFT finished it. No distortion of lower symmetry was looked for, except any that an order of spins or orbitals brings, so the crystal may be unstable against one.", "The hull is built from a list of measured and predicted phases of these elements, in the same method. Most of those were relaxed by a learned potential and then loosely by DFT, which in a few left the potential's cell as it was.", "The formation energy is relative to bcc Li, diamond Si, trigonal Se and orthorhombic S₈.", "Our list of phases has no other structure of this formula, so none was compared.", "The gap in r²SCAN is typically 20 to 30% too narrow, by our tests."], "values": {"formation_energy_eV_per_atom": -1.143, "energy_above_hull_meV_per_atom": 1, "cohesive_energy_eV_per_atom": 3.85, "band_gap_eV": 3.35, "gap_is_direct": false, "least_direct_gap_eV": 3.41, "density_g_per_cm3": 2.47, "volume_Å3_per_atom": 20.72, "magnetic_order": "none", "dimensions_of_bonding": 3, "is_polar": true, "nearest_neighbours_Å": {"Si–S": 2.08, "Si–Se": 2.33, "Li–S": 2.42}, "neighbours": {"Li": "3 S (1 at 2.42 and 2 at 2.43 Å) and 1 Se at 2.63 Å [LiS₃Se tetrahedron, angles 103 to 115°]", "Si": "2 S at 2.08 Å (117° apart) and 2 Se at 2.33 and 2.37 Å [SiS₂Se₂ tetrahedron, angles 105 to 117°]", "Se": "2 Si at 2.33 and 2.37 Å (113° apart) and 2 Li at 2.63 Å", "S": "1 Si at 2.08 Å and 3 Li (1 at 2.42 and 2 at 2.43 Å)"}, "shortest_distances_of_other_pairs_Å": {"Li–Li": 3.72, "Li–Si": 3.75, "Si–Si": 3.91}, "lowest_mixture_of_other_formulas": [{"formula": "Li2SiS3", "space_group": "Cmc2_1", "share_of_atoms": 0.667, "formation_energy_eV_per_atom": -1.208, "structure_is_from": "the Materials Project"}, {"formula": "Li4SiSe4", "space_group": "P4_2/nmc", "share_of_atoms": 0.25, "formation_energy_eV_per_atom": -1.18, "structure_is_from": "our own calculations"}, {"formula": "SiSe2", "space_group": "P2_1/c", "share_of_atoms": 0.083, "formation_energy_eV_per_atom": -0.526, "structure_is_by_analogy": true}], "energy_above_that_mixture_meV_per_atom": 1}, "structure": {"cell": {"a": 11.612, "b": 6.856, "c": 6.245}, "sites": [["Li", "8b", 0.1727, 0.1474, 0], ["Si", "4a", 0, 0.3279, 0.4669], ["Se", "4a", 0, 0.351, 0.8454], ["S", "8b", 0.1525, 0.1887, 0.3824]], "relaxed_in": "r²SCAN", "before_relaxation": {"source": "a guess, made by putting other elements into another crystal's structure, and relaxing or resizing it with learned potentials", "space_group": "Cmc2_1", "cell": {"a": 11.627, "b": 6.83, "c": 6.269}, "sites": [["Li", "8b", 0.1724, 0.1514, 0], ["Si", "4a", 0, 0.3254, 0.4644], ["Se", "4a", 0, 0.352, 0.8419], ["S", "8b", 0.1527, 0.1855, 0.3811]]}}, "notes_on_the_results": {"notes": ["Through its 1 Se and 3 S, Li shares corners with 7 Li (Li–S/Se–Li 100 to 106°) and 5 Si. Through its 2 Se and 2 S, Si shares corners with 10 Li and 2 Si (Si–Se–Si 113°).", "The SiSe₂ in the mixture lies 9 meV per atom below a measured form, which is in space group Ibam (COD 2107125).", "The relaxed crystal is itself among the listed phases, one built by analogy with a form of Li₂GeSeS₂.", "No moments survive from a start with parallel spins.", "The band gap is indirect, from a point near k = (0, 0, 0.47) to a point near k = (1, 0.29, 0.33). The least direct gap lies at a point near k = (1, 0.29, 0.33). Here k is in the reciprocal axes of the conventional cell."]}, "run_times": {"relaxation_and_ground_state": ["The learned potential PET-MAD, first guess at the structure, which DFT may not use (12 atoms): 11 s on 4 vCPUs (Intel Xeon).", "r²SCAN single point, 2 runs (12 atoms): 13 s (36 k-points, spin-polarised) and 27 s (144 k-points) on 4 vCPUs.", "r²SCAN relaxation (12 atoms, 36 k-points, 5 steps): 25 s on 4 vCPUs (Intel Xeon).", "r²SCAN single point with band energies, 3 runs (12 atoms, 36 k-points): from 10 s (bands at 8 k-points) to 38 s (bands at 61 k-points) on 4 vCPUs, summing to 59 s.", "Together these used 9.0 vCPU-minutes."]}}